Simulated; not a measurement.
{"formula": "Li4RhTiO6", "space_group": "C2", "property": "magnetic ground state among collinear orders", "method": {"name": "r²SCAN", "program": "dft", "known_error": "On insulators without a U in our tests, it told rightly whether a magnet has a net moment or is an antiferromagnet in 124 of 135, missed measured ordered moments by 0.4 μB on average, and gave an order to 9 of 22 that really have none. Its competing phases and elements may have used any of our builds. Put on one zero, their energies agreed within 0.13 meV per atom in nine of ten, but about one magnetic run in fifty ended in another state."}, "notes": ["The moments are spins alone, and a site's is that within a sphere whose radius is about 0.4 of its atom's shortest bond. That holds only a third to three quarters of a 4d or 5d ion's spin.", "A label such as O1 counts that element's sites, in the structure's order."], "caution": "Some of these results are doubtful; see the notes after them.", "structure": {"cell": {"a": 5.056, "b": 8.711, "c": 5.105, "beta": 109.79}, "sites": [["Li", "2a", 0, 0, 0], ["Li", "2a", 0, 0.3191, 0], ["Li", "2a", 0, 0.6717, 0], ["Li", "2b", 0, 0.1645, 0.5], ["Rh", "2b", 0, 0.8325, 0.5], ["Ti", "2b", 0, 0.4917, 0.5], ["O", "4c", 0.2275, 0.661, 0.7293], ["O", "4c", 0.2456, 0.4887, 0.2674], ["O", "4c", 0.2446, 0.3397, 0.7369]], "relaxed_in": "r²SCAN", "starting_structure": "a calculated one from the Open Quantum Materials Database"}, "values": {"magnetic_order": "antiferromagnetic", "kind_of_order_is_decided_in_this_method": true, "net_moment_μB_per_formula_unit": 0.0, "site_moments_μB": {"Rh": [0.52, -0.52], "O1": [0.06, -0.06], "O2": [0.1, -0.1]}, "list_of_orders": [{"order": "the ground state's order (spins opposed in none of the Rh–Rh pairs at 5.04 Å, none at 5.06 Å and all at 5.10 Å)", "energy_meV_per_magnetic_atom": -1.7}, {"order": "parallel spins", "energy_meV_per_magnetic_atom": 0}, {"order": "spins opposed in half of the Rh–Rh pairs at 5.04 Å, all at 5.06 Å and none at 5.10 Å", "energy_meV_per_magnetic_atom": 1.2}, {"order": "spins opposed in all of the Rh–Rh pairs at 5.04 Å, none at 5.06 Å and all at 5.10 Å", "energy_meV_per_magnetic_atom": 4.0}]}, "ground_state": {"method": "r²SCAN", "program": "dft", "energy_above_hull_meV_per_atom": 17}, "notes_on_the_results": {"notes": ["By their coarse meshes of k-points, the list's energies can be several meV off.", "Spins are parallel out to 5.06 Å, and opposed in all of the Rh–Rh pairs at 5.10 Å and in all at 5.84 Å. The spins form alternating (001) layers, 4.8 Å apart.", "This is the lowest state found from 11 collinear starts. The list's distances and energies, per Rh, are from rougher runs with fewer k-points, on the structure relaxed from parallel spins. With the full k-points, and relaxed only where that promised a gain, this state lies 1.8 meV per Rh below parallel spins. Relaxing this order promised next to no gain, so its structure is the one to which the parallel start relaxed. The list leaves out further states, from +4.0 up.", "Without a U, the gap in r²SCAN of a compound with moments on an open d shell can be several times too narrow.", "The ground state leaves out spin–orbit coupling, which is strong on Rh, and can change or remove the moments, and with them the order and any gap."]}}